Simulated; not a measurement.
{"formula": "Ba6Au5As", "space_group": "Immm", "property": "Mössbauer parameters", "of": {"nucleus": "197Au"}, "method": {"name": "r²SCAN", "program": "dft", "known_error": "Those of linear gold(I) were 11 to 38% too small, and those of square-planar gold(III) up to 1.9 mm/s off, most of all where the measured one is near zero."}, "notes": ["Spin–orbit coupling is left out, which can move the gradients at and beside Au. In our tests it moved some heavy elements' by next to nothing, and Bi's in Bi₂Se₃ by over half.", "The line was fitted to shifts from −1.47 to +2.45 mm/s, so one outside that range may be further off."], "caution": "Some of these results are doubtful; see the notes after them.", "structure": {"cell": {"a": 5.624, "b": 7.98, "c": 17.036}, "sites": [["Ba", "4g", 0, 0.258, 0], ["Ba", "8l", 0, 0.2469, 0.3361], ["Au", "2b", 0, 0.5, 0.5], ["Au", "4i", 0, 0, 0.1671], ["Au", "4j", 0.5, 0, 0.3257], ["As", "2c", 0.5, 0.5, 0]], "relaxed_in": "r²SCAN", "starting_structure": "a calculated one from the Alexandria database"}, "values": {"sites": {"Au1": {"isomer_shift_mm_per_s": null, "quadrupole_splitting_mm_per_s": 1.29, "Vzz_1e21_V_per_m2": 11.2, "asymmetry": 0.73, "Vzz_axis": "along b"}, "Au2": {"isomer_shift_mm_per_s": null, "quadrupole_splitting_mm_per_s": -0.25, "Vzz_1e21_V_per_m2": -2.35, "asymmetry": 0.1, "Vzz_axis": "along c"}, "Au3": {"isomer_shift_mm_per_s": null, "quadrupole_splitting_mm_per_s": 0.53, "Vzz_1e21_V_per_m2": 4.67, "asymmetry": 0.63, "Vzz_axis": "along c"}}}, "ground_state": {"method": "r²SCAN", "program": "dft", "energy_above_hull_meV_per_atom": 43, "magnetic_order": "none"}, "notes_on_the_results": {"notes": ["The parameters are for atoms at rest. Velocities are for the γ ray of 77.3 keV. The splitting has the sign of eQVzz, for the ground level's tabulated quadrupole moment Q of +547 mb (Stone, IAEA, INDC(NDS)-0833, 2021). A site's number counts its element's sites in the structure's order.", "At Au1 the isomer shift comes out as +7.69 mm/s.", "At Au2 the isomer shift comes out as +7.16 mm/s.", "At Au2, a coarser mesh of k-points changes the quadrupole splitting by 0.03 mm/s.", "At Au3 the isomer shift comes out as +7.74 mm/s.", "At Au3, a coarser mesh of k-points changes the quadrupole splitting by 0.03 mm/s.", "By Löwdin's projections in the DFT code, Au1's d orbitals hold 9.74 electrons, and dxy + dx²−y² − (dxz + dyz)/2 − dz² is −0.01, with z along the axis of Vzz; Au2's d orbitals hold 9.73 electrons, and dxy + dx²−y² − (dxz + dyz)/2 − dz² is 0.00, with z along the axis of Vzz; Au3's d orbitals hold 9.74 electrons, and dxy + dx²−y² − (dxz + dyz)/2 − dz² is 0.00, with z along the axis of Vzz. These counts move charge from anions to cations, so they compare only between sites with like neighbours, and to about 0.03 electron. A positive imbalance makes Vzz more positive, but uneven p orbitals, which aren't counted, often outweigh it.", "The isomer shift is against a source in Pt, from the density at the nucleus by a straight line that is fitted to the measured shifts of 12 sites. It misses those by nearly a fifth of their range, so the shift isn't given as a value."]}, "run_times": {"this_property": ["r²SCAN single point with electric field gradients (12 atoms, 480 k-points): 58 s on 4 vCPUs (Intel Xeon).", "r²SCAN single point with electric field gradients on a coarser k-mesh as a check (12 atoms, 243 k-points): 52 s on 4 vCPUs (Intel Xeon).", "r²SCAN single point (12 atoms, 243 k-points): 17 s on 16 vCPUs (AMD EPYC).", "Together these used 12 vCPU-minutes."]}}